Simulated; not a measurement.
{"formula": "Ca3LaV4O12", "space_group": "Pm", "property": "orbital make-up of the electronic states", "method": {"name": "r²SCAN+U (U = 1 eV on V), with Löwdin's projections of the states", "program": "our DFT code", "known_error": "In our tests on eleven compounds of Cr to Ni, VASP's U, which acts on other orbitals than our DFT code's, gave the d states 1 to 9 points more of the valence edge, in one made the lowest empty state another band's, and moved the d states' centre up by up to 0.4 eV and the anion's p down by up to 0.6 in the five where those were compared, while another choice of orbitals often changes a share by 10 to 60% of itself."}, "notes": ["Our DFT code projects the states on free atoms' orbitals, made orthogonal by Löwdin's method, and our own script averages over energy, so counts and shares are approximate.", "A shell's centre is the mean energy of the middle 80% of its filled states, over all its element's atoms, and its marks are the means around their 10% and 90% points. Its count includes its share of the bonds, so a formally empty shell has one too.", "What a shell has below the lowest energy that is counted, as in the 2s bands of N, O and F, is left out, so its count can be short.", "Energies are from the Fermi level, and states are counted down to −12 eV. A shell may have gaps between its marks, so its centre is a mean and needn't be a level. Weight in a distant band can pull a mark far out, and the centre too.", "The U lowers the filled states of the shell that it acts on and raises the empty ones, so these figures depend on its size.", "Densities of states are of both spins, and are converged to about 5%, except beside narrow peaks and in dips. Those at the Fermi level are averaged over about 0.1 eV, so beside a steep edge they take in its tail.", "The rest of the states lies in shells that aren't named, such as most elements' outer s, or in no orbital, as between the atoms. Most metals' empty p shells aren't projected on, so their neighbours' counts and shares take in part of that weight.", "The empty d shell of Ca is projected on for the shares, and not for the counts.", "The d shells of Ca and La are wide enough to take in part of the neighbours' states, so their weight in the filled states and at the Fermi level can be too high.", "The f shell of La is empty in the free atom, so its count is mixed in from other states, and its weight in the filled states and at the Fermi level depends much on the projection.", "The remaining notes are on the crystal's structure and ground state.", "r²SCAN+U can choose the wrong magnetic order, or give one to a crystal that really has none.", "A U can give moments to a compound with one d electron that really has none, as it does the metal SrVO₃, and VO₂, whose ions really pair."], "caution": "The crystal's structure or ground state is in some doubt; see the notes after the results.", "structure": {"cell": {"a": 5.357, "b": 7.726, "c": 5.362, "beta": 90}, "sites": [["Ca", "1a", 0, 0, 0], ["Ca", "1a", 0.4921, 0, 0.5038], ["Ca", "1b", 0.5023, 0.5, 0.5664], ["La", "1b", 0.9923, 0.5, 0.0583], ["V", "2c", 0.4956, 0.2441, 0.034], ["V", "2c", 0.9964, 0.2444, 0.5339], ["O", "1a", 0.5666, 0, 0.0592], ["O", "1a", 0.9247, 0, 0.5476], ["O", "1b", 0.0651, 0.5, 0.5314], ["O", "1b", 0.4384, 0.5, 0.0145], ["O", "2c", 0.2021, 0.2166, 0.2559], ["O", "2c", 0.2848, 0.2131, 0.7604], ["O", "2c", 0.704, 0.2874, 0.3131], ["O", "2c", 0.7847, 0.2771, 0.8124]], "relaxed_in": "r²SCAN+U (U = 1 eV on V)", "starting_structure": "a guess, made by putting other elements into another crystal's structure, and relaxing or resizing it with learned potentials"}, "values": {"filled_shells": {"La 5d": {"electrons_per_atom": 1.2, "centre_eV": -5.01, "lower_mark_eV": -6.6, "upper_mark_eV": -3.0}, "La 4f": {"electrons_per_atom": 0.2, "centre_eV": -3.87, "lower_mark_eV": -5.9, "upper_mark_eV": -2.2}, "V 3d": {"electrons_per_atom": 3.0, "centre_eV": -4.09, "lower_mark_eV": -6.5, "upper_mark_eV": -0.7}, "O 2p": {"electrons_per_atom": 5.0, "centre_eV": -4.48, "lower_mark_eV": -6.4, "upper_mark_eV": -2.7}}, "states_at_the_fermi_level_per_eV_per_atom": 0.082, "mean_states_per_eV_per_atom_in_ranges_from_the_fermi_level": {"−1.5 to 0 eV": 0.17, "−0.3 to 0 eV": 0.071, "0 to 0.3 eV": 0.1, "0 to 1.5 eV": 0.26}, "shares_at_the_fermi_level_percent": {"V 3d": 76, "O 2p": 21, "Ca 3d": 1, "La 5d": 1, "the rest": 1}, "states_at_the_fermi_level_per_eV_per_atom_of_its_element": {"Ca 3d": 0.006, "La 5d": 0.011, "La 4f": 0.006, "V 3d": 0.31, "O 2p": 0.028}}, "ground_state": {"method": "r²SCAN+U", "program": "our DFT code", "energy_above_hull_meV_per_atom": 0, "magnetic_order": "antiferromagnetic"}, "notes_on_the_results": {"notes": ["Within 1.5 eV of the Fermi level the density of states, per eV and atom and averaged over about 0.1 eV, is highest (1.04) at +0.75 eV. It stays above half of that from +0.63 to +0.88 eV. Unaveraged, it is under 0.002, as in a gap or a very light band, from about −2.38 to −1.18 eV.", "The remaining notes are on the crystal's structure and ground state.", "The electrons with a U may settle in several states, and this is the lowest that a search found in this cell.", "The crystal comes out as a metal with its U, which suits insulators: a U favours moments, and an order of charges or orbitals that would open a gap can be missed."]}, "run_times": {"this_property": ["Our DFT code, r²SCAN+U single point with density of states, 2 runs (20 atoms, 245 k-points, 1,296-point k-mesh for the density of states, spin-polarised): 7.2 to 9.6 min each on 16 vCPUs (AMD EPYC).", "Of these, the runs added for the analysis of the shells (methods run: r²SCAN+U) used 1.9 vCPU-hours.", "Of these, the runs added for the analysis of the Fermi level (methods run: r²SCAN+U) used 2.6 vCPU-hours.", "A calculation may also rest on runs that weren't added for it."]}}